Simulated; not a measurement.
{"title": "The residual resistivity of Ta2N (anti-CdI2 type) with Cl on sites of N, 6.1 for each 100 of all its sites, which is 18% of its N sites", "composition, at.%": {"Ta": 66.7, "N": 27.3, "Cl": 6.1}, "the perfect crystal": "Ta2N (anti-CdI2 type), P-3m1 (164)", "series": ["The residual resistivity of Ta2N (anti-CdI2 type) with Cl on sites of N", "The residual resistivity of Ta2N (anti-CdI2 type) with defects, about 6 for each 100 of all the crystal's sites", "The residual resistivity of nitrides with Cl on sites of N, about 6 for each 100 of all the crystal's sites"], "method": "The Kubo–Greenwood formula, summed by our own script on the levels and velocities of plane-wave PAW DFT in VASP 6.6.1, in r²SCAN, PBEsol and LDA, all on structures that PBEsol relaxed at 520 eV on 2×2×2 k-points. Each method has one self-consistent run on each cell, on 8 other inequivalent k-points, at 400 eV, with a Gaussian smearing of 0.1 eV and the PBE PAW datasets N, Cl and Ta. The runs have no spin, and no moments were tried. A periodic cell conducts perfectly by itself, so each one's conductivity, as a mean over directions, was summed with an added scattering rate η of 0.1 to 0.5 eV (a Lorentzian's half width), and fitted to 1/(ρ + aη) + cη. The result is the cells' mean ρ, and the extrapolation is our own. The atoms are at rest, so it leaves out phonons, as well as grain boundaries, surfaces, spin–orbit coupling and localisation beyond the cell.", "structures found by": "Three supercells of different shapes each had 132 Ta and 66 N sites. In each, 12 random N atoms were replaced by Cl. Each cell was shaken and relaxed on the learned potential PET-MAD, and PBEsol then relaxed its atoms and its cell. The disorder is frozen in, and wasn't annealed. We didn't calculate whether the crystal would hold so much, or would hold it in this form, so a real film may instead have other defects, clusters or a second phase.", "our tests": "We compared about 680 of our results with about 3 defects for each 100 sites, in PBEsol, with the dilute limit by another method and program, which they needn't match exactly. In hosts with ample carriers, about 530 defects with no spin gave a median of 0.99 times that limit, with four fifths between 0.78 and 1.22 times, and all between 0.3 and 2.5. Another 70 weak scatterers, whose limit is under 5 µΩ·cm, gave 0.8 to 2.3 times, and 34 that were run with spin 0.2 to 1.9. In semimetals and other hosts with few carriers, 46 gave 0.1 to 3.3 times. That leaves out the cases that we call unresolved and ten whose guests lay in another place, and no larger amount was compared. The functionals share these errors, so their spread is no bound on them.", "lab check": "This method narrowly passed its lab check on crystals. r²SCAN (or PBEsol, for three with moments) was off by a factor of 1.32 on average, where our limit for passing is 1.35, against the measured residual resistivities of 21 crystals with 2 to 26% of vacancies or solutes. It gave 0.6 to 1.3 times the measured value, but 3.5 times for one nitride whose perfect crystal is unstable. It put in the right order all ten pairs that differ only in amount, and whose measured values differ by over 20%. None had interstitials or exchanged atoms, and none was of NiAl, TiN, Ru, Mo, Rh or Ir.", "doubts": ["Some of these results are doubtful; see the notes after them."], "results": {"r²SCAN": {"the residual resistivity, in µΩ·cm": 106, "the same from each cell alone, µΩ·cm": [93.9, 114, 111], "the same from η of 0.2 to 0.6 eV, µΩ·cm": 107, "the same for the perfect crystal, which should give zero, µΩ·cm": 1.1, "states at the Fermi level, per eV and atom": 0.44, "the perfect crystal's states there": 0.37}, "PBEsol": {"the residual resistivity, in µΩ·cm": 104, "the same from each cell alone, µΩ·cm": [91.9, 110, 108], "the same from η of 0.2 to 0.6 eV, µΩ·cm": 104, "the same for the perfect crystal, which should give zero, µΩ·cm": 1.0, "states at the Fermi level, per eV and atom": 0.47, "the perfect crystal's states there": 0.37}, "LDA": {"the residual resistivity, in µΩ·cm": 103, "the same from each cell alone, µΩ·cm": [91.5, 110, 108], "the same from η of 0.2 to 0.6 eV, µΩ·cm": 104, "the same for the perfect crystal, which should give zero, µΩ·cm": 1.0, "states at the Fermi level, per eV and atom": 0.47, "the perfect crystal's states there": 0.38}}, "the methods' range, as % of their mean": 3, "the resistivity over the number of defects for each 100 of all the sites, µΩ·cm": {"r²SCAN": 17, "PBEsol": 17, "LDA": 17}, "each element's rough share of the states at the Fermi level within the atoms' spheres, in r²SCAN, %": {"Ta": 95, "N": 4, "Cl": 1}, "the relaxed cells, in PBEsol": {"density, g/cm³": 15.1, "the perfect crystal's density, g/cm³": 15.8, "swelling over the perfect crystal with as many sites, % by volume (unsure by 0.5 points or more)": 5.2, "the largest principal strain of any cell against the perfect crystal, at equal volumes, % (unsure by up to 2 points)": 1.5, "rms move of the atoms from their sites, Å": 0.22, "shortest and typical distance from an atom of the first element to the nearest of the second, Å": {"Cl–Cl": [2.66, 2.74], "Cl–N": [2.7, 2.95], "Cl–Ta": [2.36, 2.41], "N–N": [2.96, 3.06], "N–Ta": [2.08, 2.15], "Ta–Ta": [2.55, 2.81]}}, "the first cell": {"vectors, Å": [[6.255, -5.357, 9.853], [9.418, 10.762, 0.001], [-7.852, 8.077, 9.901]], "atoms, Å": [["N", 9.3, 10.72, 0.09], ["N", -1.59, 2.68, 4.88], ["N", -1.72, 2.71, 14.92], ["N", -3.17, 5.43, 14.84], ["N", -4.92, 8.0, 10.01], ["N", 4.65, -2.64, 9.9], ["N", 3.04, -0.04, 4.99], ["N", 3.19, 0.04, 14.78], ["N", 1.74, 2.75, 9.85], ["N", 1.71, 2.67, 14.82], ["N", 0.04, 5.32, 4.91], ["N", -0.01, 5.37, 9.84], ["N", -1.71, 7.97, 9.95], ["N", -1.57, 8.06, 14.93], ["N", 7.76, -2.67, 9.93], ["N", 6.29, 0.02, 9.92], ["N", 4.69, 2.72, 5.03], ["N", 4.8, 2.74, 9.88], ["N", 4.73, 2.73, 14.7], ["N", 3.16, 5.36, 4.94], ["N", 3.26, 5.39, 9.83], ["N", 1.63, 8.09, 4.89], ["N", 1.45, 8.1, 14.94], ["N", -1.62, 13.49, 9.97], ["N", 9.39, 0.04, 9.91], ["N", 7.86, 2.73, 5.0], ["N", 7.87, 2.75, 9.9], ["N", 6.3, 5.4, 4.98], ["N", 6.34, 5.4, 9.84], ["N", 6.35, 5.4, 14.66], ["N", 4.72, 8.09, 4.95], ["N", 4.84, 8.09, 9.8], ["N", 4.82, 8.14, 14.7], ["N", 3.17, 10.75, 4.9], ["N", 2.93, 10.76, 9.88], ["N", 3.07, 10.78, 14.96], ["N", 1.46, 13.47, 9.98], ["N", -0.07, 16.21, 9.99], ["N", 10.92, 2.74, 9.91], ["N", 9.37, 5.4, 4.98], ["N", 9.42, 5.36, 9.86], ["N", 7.83, 8.06, 4.96], ["N", 7.88, 8.05, 9.82], ["N", 7.9, 8.13, 14.64], ["N", 6.28, 10.73, 4.9], ["N", 4.74, 13.44, 4.87], ["N", 4.61, 13.5, 9.91], ["N", 4.62, 13.45, 14.87], ["N", 2.99, 16.19, 9.95], ["N", 12.49, 5.38, 9.9], ["N", 10.91, 8.06, 4.96], ["N", 11.01, 8.05, 9.86], ["N", 9.4, 10.73, 4.9], ["N", 9.54, 10.72, 9.85], ["Cl", -1.81, 2.67, 9.84], ["Cl", -2.96, 5.12, 10.07], ["Cl", 3.24, -0.07, 9.79], ["Cl", 1.78, 2.8, 4.94], ["Cl", 0.07, 5.59, 14.77], ["Cl", -2.76, 10.84, 9.64], ["Cl", 2.72, 5.34, 14.91], ["Cl", 1.26, 8.37, 9.57], ["Cl", -0.03, 10.68, 9.84], ["Cl", 6.39, 11.02, 9.69], ["Cl", 6.36, 10.81, 14.81], ["Cl", 9.08, 10.76, 14.74], ["Ta", -0.06, 1.76, 1.28], ["Ta", 1.54, 0.72, 3.6], ["Ta", -1.53, 4.47, 6.14], ["Ta", 0.19, 3.66, 8.59], ["Ta", -1.11, 4.33, 11.52], ["Ta", 0.03, 3.41, 13.69], ["Ta", -1.77, 4.48, 16.19], ["Ta", -0.17, 3.63, 18.66], ["Ta", -3.36, 7.22, 11.26], ["Ta", -1.8, 6.47, 13.44], ["Ta", 4.69, -0.9, 6.19], ["Ta", 6.22, -1.77, 8.7], ["Ta", 2.96, 1.72, 1.33], ["Ta", 4.65, 0.92, 3.86], ["Ta", 4.9, -0.95, 11.3], ["Ta", -0.13, 3.6, 3.61], ["Ta", 3.31, 1.64, 6.36], ["Ta", 4.97, 1.06, 8.54], ["Ta", 3.26, 1.97, 11.2], ["Ta", 4.76, 0.91, 13.56], ["Ta", -3.03, 7.21, 6.21], ["Ta", -1.48, 6.24, 8.49], ["Ta", 1.54, 4.74, 6.37], ["Ta", 3.27, 3.62, 8.62], ["Ta", 1.66, 4.54, 11.05], ["Ta", 3.23, 3.5, 13.38], ["Ta", 1.32, 4.1, 16.45], ["Ta", -3.36, 8.71, 8.7], ["Ta", 0.05, 7.21, 6.04], ["Ta", 1.68, 6.22, 8.61], ["Ta", -0.18, 7.08, 11.17], ["Ta", 1.75, 6.76, 13.15], ["Ta", -0.05, 7.39, 16.38], ["Ta", 1.42, 6.32, 18.59], ["Ta", -1.91, 9.55, 11.53], ["Ta", -0.04, 9.03, 13.7], ["Ta", 6.29, 1.84, 6.2], ["Ta", 7.88, 0.94, 8.7], ["Ta", 4.67, 4.59, 1.33], ["Ta", 6.32, 3.63, 3.75], ["Ta", 7.87, -0.89, 11.12], ["Ta", 3.47, 3.7, 3.49], ["Ta", 6.31, 1.82, 11.15], ["Ta", 1.63, 6.26, 3.71], ["Ta", 4.7, 4.5, 6.19], ["Ta", 6.35, 3.63, 8.61], ["Ta", 4.82, 4.53, 11.08], ["Ta", 6.33, 3.61, 13.49], ["Ta", 4.8, 4.57, 15.86], ["Ta", -0.59, 8.75, 8.17], ["Ta", 3.15, 7.22, 6.17], ["Ta", 4.78, 6.3, 8.57], ["Ta", 3.32, 7.14, 11.04], ["Ta", 4.81, 6.37, 13.44], ["Ta", 3.17, 7.38, 16.04], ["Ta", -1.38, 12.16, 8.24], ["Ta", 1.62, 9.89, 6.12], ["Ta", 3.34, 9.06, 8.55], ["Ta", 1.83, 9.68, 11.51], ["Ta", 3.17, 9.05, 13.67], ["Ta", 1.5, 9.92, 16.16], ["Ta", 3.08, 9.04, 18.59], ["Ta", -0.1, 12.73, 11.3], ["Ta", 1.5, 11.7, 13.63], ["Ta", 6.22, 7.22, 1.29], ["Ta", 7.85, 6.29, 3.71], ["Ta", 9.39, 1.83, 11.17], ["Ta", 4.77, 6.3, 3.72], ["Ta", 7.83, 4.51, 6.23], ["Ta", 9.42, 3.6, 8.62], ["Ta", 7.87, 4.51, 11.13], ["Ta", 3.18, 8.95, 3.68], ["Ta", 6.27, 7.19, 6.19], ["Ta", 7.89, 6.26, 8.6], ["Ta", 6.34, 7.2, 11.07], ["Ta", 7.91, 6.27, 13.49], ["Ta", 6.32, 7.19, 15.87], ["Ta", 1.69, 11.9, 8.43], ["Ta", 4.72, 9.88, 6.17], ["Ta", 6.37, 8.86, 8.51], ["Ta", 4.62, 9.8, 11.1], ["Ta", 6.32, 8.85, 13.31], ["Ta", 4.55, 9.73, 16.23], ["Ta", -0.02, 14.44, 8.75], ["Ta", 3.2, 12.58, 6.09], ["Ta", 4.42, 11.78, 8.52], ["Ta", 2.96, 12.49, 11.14], ["Ta", 4.42, 11.75, 13.57], ["Ta", 3.07, 12.58, 16.13], ["Ta", 12.48, 3.61, 8.66], ["Ta", 1.45, 15.28, 11.21], ["Ta", 3.08, 14.37, 13.61], ["Ta", 7.75, 9.87, 1.33], ["Ta", 9.37, 8.93, 3.71], ["Ta", 10.95, 4.51, 11.15], ["Ta", 6.27, 8.94, 3.7], ["Ta", 9.38, 7.18, 6.22], ["Ta", 10.97, 6.24, 8.62], ["Ta", 9.42, 7.15, 11.05], ["Ta", 4.76, 11.62, 3.66], ["Ta", 7.81, 9.85, 6.14], ["Ta", 9.47, 8.95, 8.62], ["Ta", 7.96, 9.81, 11.08], ["Ta", 9.49, 8.84, 13.33], ["Ta", 7.8, 9.52, 16.39], ["Ta", 3.05, 14.43, 8.73], ["Ta", 6.28, 12.55, 6.1], ["Ta", 8.3, 11.63, 8.31], ["Ta", 5.75, 12.55, 11.46], ["Ta", 7.93, 12.14, 13.11], ["Ta", 6.15, 12.77, 16.26], ["Ta", 7.7, 11.71, 18.56], ["Ta", 4.81, 15.25, 6.11], ["Ta", 5.89, 14.33, 8.25], ["Ta", 4.4, 15.24, 11.25], ["Ta", 6.2, 14.39, 13.66], ["Ta", 12.47, 7.2, 6.16], ["Ta", 14.06, 6.28, 8.67], ["Ta", -6.44, 7.16, 11.23], ["Ta", -4.78, 6.27, 13.64], ["Ta", 12.54, 7.19, 11.14], ["Ta", 7.84, 11.63, 3.68], ["Ta", 1.5, -0.89, 6.19], ["Ta", 3.11, -2.07, 8.45], ["Ta", 10.91, 9.74, 11.19], ["Ta", 3.13, -1.77, 13.55], ["Ta", -0.1, 1.74, 6.11], ["Ta", 1.55, 1.04, 8.52], ["Ta", 0.29, 1.69, 11.07], ["Ta", 1.73, 0.95, 13.49], ["Ta", -0.1, 1.91, 16.17], ["Ta", -4.96, 6.32, 8.59]]}, "notes_on_the_results": {"doubts": ["In the relaxation up to 7 of a cell's atoms on sites moved by over 0.6 Å, so many of its defects may have changed their form, and the name says only how they began.", "A relaxation stopped early, with forces of up to 0.10 eV/Å and pressures of up to 0.2 GPa."]}, "run_times": ["relaxations with the learned potential PET-MAD, and not DFT, 4 runs (198 atoms): 35 to 145 s each on 4 vCPUs (AMD EPYC, Intel Xeon).", "PBEsol relaxation, in VASP, 9 runs (198 atoms): 2,072 to 6,324 s each on 32 vCPUs (AMD EPYC, Intel Xeon).", "r²SCAN single point with optical matrix elements, in VASP, 6 runs (198 atoms): 1,182 to 3,028 s each on 32 vCPUs (AMD EPYC, Intel Xeon).", "PBEsol single point with optical matrix elements, in VASP, 6 runs (198 atoms): 949 to 1,670 s each on 32 vCPUs (AMD EPYC, Intel Xeon).", "LDA single point with optical matrix elements, in VASP, 6 runs (198 atoms): 1,019 to 2,689 s each on 32 vCPUs (AMD EPYC)."]}